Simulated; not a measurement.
{"formula": "Tl2AgGdI6", "space_group": "P-3", "property": "effective masses", "method": {"name": "r²SCAN+rVV10 without spin–orbit coupling or phonons, as the bare bands' conductivity masses, averaged over each edge's carriers at 300 K", "program": "The DFT code and BoltzTraP2 26.3.1"}, "notes": ["A carrier's mass is the harmonic mean over directions.", "The distance to the next band is the least at one k-point, among the states within 0.1 eV of the edge.", "A density-of-states mass is that of one band with both spins which would hold as many carriers.", "Spin–orbit coupling on its heavy atoms can change the masses markedly.", "The moments are held in their order, which a real crystal may have lost at 300 K. Another order, even of nearly the same energy, can halve or double a heavy mass.", "Values are capped at 50 mₑ. A heavier mass is only rough, and the interpolation's noise can make it far too light.", "Coordinates of k are in the reciprocal axes of the conventional cell.", "The remaining notes are on the crystal's structure and ground state.", "The gap of a halide in r²SCAN+rVV10 is typically 25 to 35% too narrow, by our tests.", "With spin–orbit coupling a gap in r²SCAN+rVV10 is usually too narrow, so it needn't be nearer the real one than the gap without.", "r²SCAN+rVV10 can choose the wrong magnetic order, or give one to a crystal that really has none."], "caution": "Some of these results are doubtful; see the notes after them.", "values": {"electron_mass_mₑ": "over 50", "electron_masses_by_direction_mₑ": {"in the ab plane": "over 50", "along c": "over 50"}, "electron_density_of_states_mass_mₑ": 11, "effective_density_of_conduction_states_at_300_K_per_cm3": 9.7e+20, "conduction_bottom_at": "near k = (0.33, 0.33, 0.4)", "distance_to_the_next_conduction_band_of_its_spin_eV": 0.04, "distance_to_the_conduction_bottom_of_the_other_spin_eV": 0.46, "hole_mass_mₑ": 0.98, "hole_masses_by_direction_mₑ": {"in the ab plane": 0.89, "along c": 1.2}, "hole_density_of_states_mass_mₑ": 2.5, "effective_density_of_valence_states_at_300_K_per_cm3": 1e+20, "valence_top_at": "near k = (0.13, 0.18, 0.41)", "distance_to_the_next_valence_band_of_its_spin_eV": 0.13, "distance_to_the_valence_top_of_the_other_spin_eV": 0.03}, "structure": {"cell": {"a": 8.153, "c": 6.976}, "sites": [["Tl", "2d", "1/3", "2/3", 0.3862], ["Ag", "1a", 0, 0, 0], ["Gd", "1b", 0, 0, 0.5], ["I", "6g", 0.0806, 0.3383, 0.753]], "relaxed_in": "r²SCAN+rVV10", "starting_structure": "a calculated one, made by putting other elements into a structure from the Materials Project or the Crystallography Open Database and relaxing it with the learned potential PET-OMat"}, "ground_state": {"method": "r²SCAN+rVV10", "program": "dft", "energy_above_hull_meV_per_atom": 28, "magnetic_order": "ferromagnetic", "kind_of_order_is_decided_in_this_method": false}, "notes_on_the_results": {"notes": ["Electrons, whose edge lies at a point near k = (0.33, 0.33, 0.4): 83 mₑ in the ab plane and 76 along c, with a harmonic mean of 80. Their density-of-states mass, that of one band with both spins which would hold as many carriers as all their valleys do, is 11.4 mₑ. At the edge's own wavevector, the next band of its spin lies 0.10 eV higher. Among the states within 0.1 eV of the edge, that vertical distance falls to about 0.04 eV. The other spin's edge lies about 0.46 eV higher.", "The valence band comes within 0.02 eV of its top at a point near k = (0.14, 0.18, 0.42) too.", "HSE06 puts the conduction bottom at Γ, so the electrons' masses may differ from these.", "The conduction bottom is probably gadolinium's empty 4f level, as it chiefly was in 161 of the 162 similar crystals with such heavy electrons whose edges we analysed. The electrons' masses then depend strongly on where that level falls, and in one repeat a second code's was nearly three times as heavy.", "The remaining notes are on the crystal's structure and ground state.", "The crystal's relaxation began in space group C2 with 10 atoms in the primitive cell, and didn't keep that symmetry, though it ended within 0.03 Å of some that it had lacked.", "The magnetic order is undecided, since the lowest states are too close to rank with confidence. The spins lie 7.2 Å or more apart and hardly couple, so they would be paramagnetic at all but the lowest temperatures."], "on_the_method": {"known_error": "We have no test on magnets or on bands as narrow as its electrons', whose masses depend strongly on the functional, and whose real carriers often hop as small polarons."}}, "run_times": {"this_property": ["r²SCAN+rVV10 single point with band energies, 6 runs (10 atoms, 120 k-points, spin-polarised): from 33 s (bands at 2 k-points) to 1.9 min (bands at 320 k-points) on 16 vCPUs (Intel Xeon), summing to 7.5 min.", "BoltzTraP2, band interpolation and Boltzmann transport (10 atoms, 14 bands, 578 irreducible k-points): 9 s on 4 vCPUs (AMD EPYC).", "Together these used 2.0 vCPU-hours."]}}